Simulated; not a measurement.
{"formula": "Na2NHSO3", "space_group": "Pccn", "property": "relaxed structure and formation energy", "method": {"name": "r²SCAN", "program": "dft", "known_error": "On oxides and halides in our tests, it missed measured formation enthalpies by 0.07 eV per atom and volumes by 1% on average. Its competing phases and elements may have used any of our builds. Put on one zero, their energies agreed within 0.13 meV per atom in nine of ten, but about one magnetic run in fifty ended in another state."}, "notes": ["A learned potential took the relaxation's first steps, and DFT finished it. No distortion of lower symmetry was looked for, except any that an order of spins or orbitals brings, so the crystal may be unstable against one.", "The hull is built from a list of measured and predicted phases of these elements, in the same method. Most of those were relaxed by a learned potential and then loosely by DFT, which in a few left the potential's cell as it was.", "A label such as Na1 counts that element's sites, in the structure's order.", "Our list of phases has no other structure of this formula, so none was compared.", "The gap in r²SCAN is typically 20 to 30% too narrow, by our tests."], "structure": {"cell": {"a": 8.1, "b": 16.697, "c": 5.8}, "sites": [["Na", "8e", 0.1088, 0.1686, 0.1347], ["Na", "8e", 0.1912, 0.5287, 0.3426], ["N", "8e", 0.0956, 0.6294, 0.0636], ["H", "8e", 0.18, 0.6713, 0.0144], ["S", "8e", 0.0317, 0.1184, 0.6376], ["O", "8e", 0.0372, 0.5723, 0.6636], ["O", "8e", 0.0943, 0.196, 0.7302], ["O", "8e", 0.1721, 0.073, 0.5385]], "relaxed_in": "r²SCAN", "before_relaxation": {"source": "a calculated one from the Materials Project", "space_group": "Pccn", "cell": {"a": 8.306, "b": 17.031, "c": 5.898}, "sites": [["Na", "8e", 0.1092, 0.1696, 0.1333], ["Na", "8e", 0.1907, 0.5288, 0.3412], ["N", "8e", 0.0871, 0.6277, 0.0659], ["H", "8e", 0.1666, 0.6709, 0.0195], ["S", "8e", 0.0349, 0.1172, 0.6375], ["O", "8e", 0.0362, 0.5725, 0.6661], ["O", "8e", 0.094, 0.1947, 0.7276], ["O", "8e", 0.1747, 0.0721, 0.5474]]}}, "values": {"formation_energy_eV_per_atom": -1.38, "energy_above_hull_meV_per_atom": 90, "cohesive_energy_eV_per_atom": 3.97, "band_gap_eV": 4.56, "gap_is_direct": true, "least_direct_gap_eV": 4.56, "density_g_per_cm3": 2.39, "volume_Å3_per_atom": 12.26, "magnetic_order": "none", "dimensions_of_bonding": 3, "is_polar": false, "nearest_neighbours_Å": {"N–H": 1.02, "S–O": 1.48, "Na–O": 2.32}, "neighbours": {"Na1": "6 O at 2.33 to 2.88 Å and 1 N at 2.50 Å", "Na2": "5 O at 2.32 to 2.54 Å and 2 N at 2.46 and 2.73 Å [distorted NaO₅N₂ pentagonal bipyramid]", "N": "1 H at 1.02 Å, 1 S at 1.57 Å and 3 Na (1 at 2.46, 1 at 2.50 and 1 at 2.73 Å)", "H": "1 N at 1.02 Å", "S": "3 O (1 at 1.48 and 2 at 1.49 Å) and 1 N at 1.57 Å", "O1": "1 S at 1.49 Å and 4 Na at 2.36 to 2.64 Å", "O2": "1 S at 1.49 Å and 3 Na (1 at 2.33, 1 at 2.39 and 1 at 2.51 Å)", "O3": "1 S at 1.48 Å and 4 Na (1 at 2.32, 2 at 2.45 and 1 at 2.88 Å)"}, "shortest_distances_of_other_pairs_Å": {"Na–S": 3.02, "Na–Na": 3.05}, "lowest_mixture_of_other_formulas": [{"formula": "Na2SO4", "space_group": "Fddd", "share_of_atoms": 0.656, "formation_energy_eV_per_atom": -1.969, "structure_is_from": "the Materials Project"}, {"formula": "NH3", "space_group": "P2_13", "share_of_atoms": 0.167, "formation_energy_eV_per_atom": -0.34, "structure_is_from": "the Materials Project"}, {"formula": "Na2S", "space_group": "Fm-3m", "share_of_atoms": 0.094, "formation_energy_eV_per_atom": -1.274, "structure_is_from": "the Materials Project"}, {"formula": "N2", "space_group": "Pa-3", "share_of_atoms": 0.083, "formation_energy_eV_per_atom": -0.016, "structure_is_from": "the Materials Project"}], "energy_above_that_mixture_meV_per_atom": 90}, "notes_on_the_results": {"notes": ["Through its 1 N and 6 O, Na1 shares edges with 6 Na and 3 S, and corners with 5 Na and 1 S. Through its 2 N and 5 O, Na2 shares faces with 2 Na, edges with 4 Na and 2 S, and corners with 5 Na and 3 S. Through its 1 N and 3 O, S shares edges with 5 Na, and corners with 4 Na.", "The formation energy is relative to bcc Na, N₂ molecules, H₂ molecules, orthorhombic S₈ and O₂ molecules.", "The relaxed crystal is itself among the listed phases, one from the Materials Project, and the Materials Project or the COD lists a sample in its space group.", "No moments survive from a start with parallel spins.", "The band gap is direct, at Γ."]}, "run_times": {"relaxation_and_ground_state": ["The learned potential PET-MAD, first guess at the structure, which DFT may not use (64 atoms): 25 s on 4 vCPUs (AMD EPYC).", "r²SCAN single point, 2 runs (64 atoms): 12 s (12 k-points, spin-polarised) and 15 s (60 k-points) on 16 vCPUs (AMD EPYC).", "r²SCAN relaxation (64 atoms, 12 k-points, 6 steps): 16 s on 16 vCPUs (AMD EPYC).", "r²SCAN single point with band energies, 2 runs (64 atoms, 12 k-points): 11 s (bands at 4 k-points) and 27 s (bands at 36 k-points) on 16 vCPUs.", "Together these used 23 vCPU-minutes."]}}